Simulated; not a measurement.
{"step": "WCl6* → WCl5* + Cl*", "face": "W(110)", "about": "Part of a network of reactions for the thermal atomic layer deposition of W on itself. The slab was cut from the crystal at rev-vdW-DF2's lattice (a = 3.172 Å), and is 6.7 Å thick, with its lowest 50% of atoms held. In rev-vdW-DF2's tests of this slab with Cl, CO and an adatom, a finer k-mesh than the energies' moved an energy of adsorption by up to 0.04 eV (2.1%), a wider cell (where the site was the same) by 0.010 eV (0.5%), and more held layers by 0.02 eV (0.8%), where the percentages are of those energies' mean size.", "method": "Plane-wave PAW DFT in our DFT code. rev-vdW-DF2 made the structures and vibrations, from starts that learned potentials proposed, and r²SCAN+rVV10, optB88-vdW and RPBE are single points on those structures. optB88-vdW is close kin to rev-vdW-DF2, so their agreement shows little, and RPBE has no dispersion, so it binds large fragments too weakly. A star marks what is adsorbed. Each fragment is alone in its cell on a clean face, where a film that grows is crowded and rough. Energies are electronic, with no zero-point energy unless they say so. The slab is W64, with its lowest 32 atoms held, in a cell of 1.14 nm² by 25 Å, with a dipole correction. Its k-mesh is 3×3 for structures and 3×3 for energies, which are extrapolated from a Gaussian smearing of 0.2 eV. Each energy had a search for lower electronic states. rev-vdW-DF2's also tested for a magnet, and the other methods have spin only where it found one. Wavenumbers are with the slab held still, so by the reduced mass the stretch of a bond to one of its atoms is too low, by up to about half where that atom is much the lighter. Reactants and products are each at their lowest found, and apart, from runs that aren't among those timed here. For a metal complex that any cycle doses, a whole silane, H2, O2, O3 and N2O, that is only among the forms in which it lands from the gas. Free molecules and solids were relaxed in rev-vdW-DF2 too, in cells and meshes of their own, and each method has one cutoff for them and the slab. Atoms count as bonded within 1.22 times the sum of their covalent radii plus 0.1 Å, and hollows of different stacking aren't told apart.", "search": "The learned potential PET-MAD began 18 scans and 40 guesses with the bonds half made, and refined the lowest, which it also tried at 24 other places. Another learned potential climbed from 32 copies of the lowest tops. DFT tried 4 of the lowest paths, and a lower one may exist. Moves between sites and conformers are taken to be faster than the step. One calculator jumped between all these structures, which is the likely cause of any warning on its trajectory's energy.", "known_errors": ["Against 15 barriers of small molecules on Ru, Rh, Ir and NiAl, derived from measurements (three are those of functionals that match molecular beams, one of them RPBE), the mean absolute error was 0.41 eV (46% of the mean size) in rev-vdW-DF2, 0.50 (55%) in r²SCAN+rVV10, 0.35 (39%) in optB88-vdW and 0.16 (18%) in RPBE. On average rev-vdW-DF2 put the 7 from the gas 0.56 eV (77%) too low, the 5 splittings on the surface 0.29 eV (31%) too low and the 3 recombinations 0.28 eV (22%) too high. In rev-vdW-DF2, 29 differences between them of over 0.2 eV (0.87 on average) were 58% off, and 86% had the right sign. So rev-vdW-DF2 missed our pass mark (0.2 eV and 25%, with differences under 50% off and 85% right in sign). RPBE met it. Trends between faces are barely tested. No measured case had a halogen, a precursor or a large ligand, or was on Mo or a silicide.", "In all 26 whole reactions that were checked against tabulated enthalpies (of metal halides, carbonyls and RuO₄), all four methods put the way from the gaseous precursor to the film too far uphill, by a mean 1.6 to 1.9 eV a molecule (47% to 57% of the mean size). Their spread doesn't show this error, and how it's shared among the steps is unknown.", "A random 162 steps were searched again on PET-MAD alone, about three times as hard and from another seed. In rev-vdW-DF2 its top was over 0.1 eV lower (about 14% of a typical barrier) in 24, and that much higher in 11. Only 10 of the lower ones were converged saddles that lead to the products, and those were at most 0.5 eV lower.", "As a test of the program alone, VASP made r²SCAN+rVV10 single points on the same structures for 1099 steps of smaller fragments without spin. Its barriers differed from our DFT code's by a mean 0.004 eV (0.6% of their mean size), and by at most 0.03."], "outcome": "The top is a saddle that was converged on DFT's forces, with a negative curvature along its mode. DFT relaxations from its two sides gave the structures before and after it. Those could stop at 0.05 eV/Å, so either may be a shelf and no true minimum.", "top_above_the_reactants_eV": {"rev-vdW-DF2": 0.14, "r²SCAN+rVV10": 0.13, "optB88-vdW": 0.11, "RPBE": -0.03, "range": "0.17 eV, 166% of their mean size (0.03 eV without RPBE)"}, "top_above_the_free_molecule_eV": {"rev-vdW-DF2": -3.01, "r²SCAN+rVV10": -3.67, "optB88-vdW": -3.07, "RPBE": -1.67, "range": "2.00 eV, 70% of their mean size (0.66 eV without RPBE)", "signs": "agree"}, "reaction_energy_eV": {"rev-vdW-DF2": -3.97, "r²SCAN+rVV10": -4.12, "optB88-vdW": -3.73, "RPBE": -3.22, "range": "0.90 eV, 24% of their mean size (0.39 eV without RPBE)", "signs": "agree"}, "rates": {"about": "By transition-state theory, at kT/h over the highest in free energy of the top and the two sides, with no tunnelling, diffusion or count of equivalent paths. Where two fragments meet, a constant is per site, and is to be multiplied by both coverages. The adsorbate's atoms vibrate harmonically on a rigid slab, with imaginary modes and those under 50 cm⁻¹ raised to that, which understates the entropy of what is loosely bound.", "°C": [200, 300, 400], "forward": {"rev-vdW-DF2_zero_point_change_to_the_top_eV": -0.01, "rev-vdW-DF2_prefactor_over_the_top_at_300_°C_per_s": "5.6e+12", "log10_rate_constant_per_s": {"rev-vdW-DF2": [11.3, 11.6, 11.7], "r²SCAN+rVV10": [11.4, 11.7, 11.8], "optB88-vdW": [11.7, 11.9, 12.0], "RPBE": [13.0, 13.1, 13.0], "range": [1.7, 1.5, 1.3], "range_without_RPBE": [0.4, 0.3, 0.3]}}, "backward": {"rev-vdW-DF2_zero_point_change_to_the_top_eV": -0.01, "rev-vdW-DF2_prefactor_over_the_top_at_300_°C_per_s": "5.4e+13", "log10_rate_constant_per_s": {"rev-vdW-DF2": [-29.9, -22.3, -16.9], "r²SCAN+rVV10": [-31.5, -23.5, -18.0], "optB88-vdW": [-27.1, -19.9, -14.9], "RPBE": [-20.2, -14.2, -10.0], "range": [11.3, 9.3, 8.0], "range_without_RPBE": [4.4, 3.6, 3.1]}}, "from_the_gas": {"about": "Of an ideal gas that is trapped at every collision, and then either leaves or takes this step, on 15 sites a nm².", "collisions_per_site_and_s_at_10_Pa": [4100.0, 3700.0, 3400.0], "log10_chance_per_collision": {"rev-vdW-DF2": [0.0, 0.0, 0.0], "r²SCAN+rVV10": [0.0, 0.0, 0.0], "optB88-vdW": [0.0, 0.0, 0.0], "RPBE": [0.0, 0.0, 0.0], "range": [0.0, 0.0, 0.0], "range_without_RPBE": [0.0, 0.0, 0.0]}}}, "in_rev-vdW-DF2": {"apart": {"WCl6*": "Cl to 2 W (×2); Cl to 1 W", "WCl5*": "W to 4 W; Cl to 1 W (×2); Cl to 2 W (×2)", "Cl*": "Cl to 3 W"}, "along_the_path": {"before": {"eV_against_the_top_on_the_structures_mesh": -0.19, "parting_W1–Cl4_Å": 2.59, "bonded": "Cl to 1 W (×2); Cl to 2 W"}, "top": {"eV_against_the_top_on_the_structures_mesh": 0.0, "parting_W1–Cl4_Å": 3.34, "bonded": "Cl to 1 W (×2); Cl to 3 W"}, "after": {"eV_against_the_top_on_the_structures_mesh": -3.76, "parting_W1–Cl4_Å": 4.97, "bonded": "W to 3 W; Cl to 1 W (×2); Cl to 3 W (×2); Cl to 2 W"}}, "at_the_top": {"bonds_to_the_slab_Å": {"Cl2–W(s)": [2.52], "Cl3–W(s)": [2.48], "Cl4–W(s)": [2.48, 2.6, 2.78]}, "own_bonds_Å": {"W1–Cl2": 2.38, "W1–Cl3": 2.44, "W1–Cl5": 2.29, "W1–Cl6": 2.27, "W1–Cl7": 2.24}, "bader_charge_e": -1.2, "bader_charges_e": {"W1": 1.87, "Cl2": -0.56, "Cl3": -0.57, "Cl4": -0.6, "Cl5": -0.47, "Cl6": -0.46, "Cl7": -0.41}, "work_function_eV": {"clean": 5.02, "with_it": 5.33}, "d_band_centre_of_the_bonded_atoms_when_clean_eV": 0.0, "moment_of_the_cell_μB": 1.71, "largest_move_of_a_slab_atom_Å": 0.08, "wavenumbers_cm-1": "47i 20 26 30 43 50 65 95 100 107 123 136 144 158 190 242 269 279 355 370 390", "structure_Å": "W1 0.00 0.00 4.17; Cl2 1.73 -0.36 2.56; Cl3 -1.41 -1.09 2.50; Cl4 -0.53 2.48 2.00; Cl5 1.45 1.38 5.28; Cl6 -1.83 1.14 4.88; Cl7 0.10 -1.90 5.35; W(s) 1.62 -0.79 0.08; W(s) -1.17 -0.83 0.05; W(s) -0.24 4.41 0.02; W(s) 0.76 1.79 -0.01; W(s) -2.08 1.82 0.02"}}, "notes": ["WCl6* is taken as it lands from the gas, with no full bond from its W to the slab. A form with one may be much lower, and may be the one in which it lands on another face."], "doubts": ["Some of these results are doubtful; see the notes after them."], "notes_on_the_results": {"doubts": ["On PET-MAD the molecule broke as it landed in 38 of 112 tries, so it probably also has a faster way to split than this one."]}, "run_times": ["a search for a fragment's poses with the learned potential PET-MAD (71 atoms): 601 s on 16 vCPUs (AMD EPYC).", "a search for a step's saddles with the learned potential PET-MAD (71 atoms): 1,176 s on 16 vCPUs (Intel Xeon).", "a run of our DFT code that needed more memory (71 atoms): 9,731 s on 16 vCPUs (AMD EPYC).", "rev-vdW-DF2 search for a saddle and its ends in our DFT code, with the learned potential PET-MAD choosing the steps (71 atoms): 3,009 s on 32 vCPUs (AMD EPYC).", "rev-vdW-DF2 relaxation of a slab in our DFT code (64 atoms): 78 s on 16 vCPUs (Intel Xeon).", "rev-vdW-DF2 single point on a slab in our DFT code, with a search for lower electronic states, 3 runs (64 to 71 atoms): 122 to 674 s each on 16 vCPUs (AMD EPYC, Intel Xeon).", "r²SCAN+rVV10 single point on a slab in our DFT code, with a search for lower electronic states, 2 runs (64 to 71 atoms): 151 to 1,051 s each on 16 vCPUs (AMD EPYC, Intel Xeon).", "optB88-vdW single point on a slab in our DFT code, with a search for lower electronic states, 2 runs (64 to 71 atoms): 45 to 532 s each on 16 vCPUs (AMD EPYC, Intel Xeon).", "RPBE single point on a slab in our DFT code, with a search for lower electronic states, 2 runs (64 to 71 atoms): 29 to 632 s each on 16 vCPUs (AMD EPYC, Intel Xeon).", "searches for saddles and their ends with a learned potential, and not DFT (71 atoms): 32 s on one shared H100.", "rev-vdW-DF2 search for a saddle and its ends in our DFT code, with the learned potential PET-MAD choosing the steps (71 atoms): 3,913 s on 16 vCPUs (Intel Xeon).", "rev-vdW-DF2 force constants of an adsorbate by finite differences in our DFT code, 2 runs (71 atoms): 853 to 2,363 s each on 16 vCPUs (AMD EPYC, Intel Xeon)."]}